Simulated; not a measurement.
{"formula": "LaSbO4", "space_group": "I4_1/a", "property": "orbital make-up of the electronic states", "method": {"name": "r²SCAN, with Löwdin's projections of the states", "program": "our DFT code", "known_error": "In our tests on 61 crystals, our DFT code and VASP agreed within 0.05 eV on a centre and 1 point on a share nine times in ten, but another choice of orbitals often changes a share by 10 to 60% of itself, and typically moves a centre by 0.1 eV, or by 0.3 for an early metal's d and 0.7 for a metal's p."}, "notes": ["Our DFT code projects the states on free atoms' orbitals, made orthogonal by Löwdin's method, and our own script averages over energy, so counts and shares are approximate.", "A shell's centre is the mean energy of the middle 80% of its filled states, over all its element's atoms, and its marks are the means around their 10% and 90% points. Its count includes its share of the bonds, so a formally empty shell has one too.", "What a shell has below the lowest energy that is counted, as in the 2s bands of N, O and F, is left out, so its count can be short.", "Energies are from the valence-band top, and states are counted down to −12 eV, or −17 for Sb 5s. A shell may have gaps between its marks, so its centre is a mean and needn't be a level. Weight in a distant band can pull a mark far out, and the centre too.", "The shares of the highest filled and the lowest empty state are means over any states that are degenerate with them. Those within 0.3 eV can differ, since a flatter band nearby can outweigh that state.", "The d shell of La is wide enough to take in part of the neighbours' states, so its weight in the filled states can be too high.", "The f shell of La is empty in the free atom, so its count is mixed in from other states, and its weight in the filled states depends much on the projection.", "r²SCAN puts the empty f levels of La too low, so their share of the lowest empty states can be too high.", "These states are calculated without spin–orbit coupling, which would split Sb 5p.", "The remaining notes are on the crystal's structure and ground state.", "The gap in r²SCAN is typically 20 to 30% too narrow, by our tests."], "caution": "Some of these results are doubtful; see the notes after them.", "values": {"filled_shells": {"La 5d": {"electrons_per_atom": 1.1, "centre_eV": -2.26, "lower_mark_eV": -4.5, "upper_mark_eV": -0.9}, "La 4f": {"electrons_per_atom": 0.2, "centre_eV": -1.36, "lower_mark_eV": -3.8, "upper_mark_eV": -0.3}, "Sb 5s": {"electrons_per_atom": 0.7, "centre_eV": -6.73, "lower_mark_eV": -8.2, "upper_mark_eV": -6.3}, "Sb 5p": {"electrons_per_atom": 1.1, "centre_eV": -3.51, "lower_mark_eV": -4.1, "upper_mark_eV": -2.6}, "O 2p": {"electrons_per_atom": 4.9, "centre_eV": -1.61, "lower_mark_eV": -4.2, "upper_mark_eV": -0.2}}, "shares_within_0.3_eV_of_the_valence_band_top_percent": {"O 2p": 96, "La 4f": 1, "La 5d": 1, "the rest": 2}, "shares_within_0.3_eV_of_the_conduction_band_bottom_percent": {"O 2p": 29, "Sb 5s": 27, "La 4f": 3, "La 5d": 1, "the rest": 40}, "shares_of_the_highest_filled_state_percent": {"O 2p": 97, "Sb 5p": 1, "La 4f": 1, "the rest": 2}, "shares_of_the_lowest_empty_state_percent": {"O 2p": 27, "Sb 5s": 26, "La 4f": 2, "La 5d": 1, "the rest": 45}}, "structure": {"origin_choice": 2, "cell": {"a": 5.425, "c": 11.72}, "sites": [["La", "4a", 0, 0.25, 0.125], ["Sb", "4b", 0, 0.25, 0.625], ["O", "16f", 0.1647, 0.0039, 0.7102]], "relaxed_in": "r²SCAN", "starting_structure": "a calculated one from the Alexandria database"}, "ground_state": {"method": "r²SCAN", "program": "our DFT code", "energy_above_hull_meV_per_atom": 52, "magnetic_order": "none"}, "notes_on_the_results": {"notes": ["The rest of the states lies in shells that aren't named, such as most elements' outer s, or in no orbital, as between the atoms. At the conduction-band bottom it is so large that the named shells are a poor description. Most metals' empty p shells aren't projected on, so their neighbours' counts and shares take in part of that weight.", "The remaining notes are on the crystal's structure and ground state.", "The crystal lies 52 meV per atom above another structure of this formula, one from the Materials Project in space group P2_1/c."]}, "run_times": {"this_property": ["Our DFT code, r²SCAN single point with density of states (12 atoms, 5×5×5 k-mesh, 11×11×11 k-mesh for the density of states): 13 s on 16 vCPUs (Intel Xeon)."]}}